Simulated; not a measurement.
{"formula": "SrTa2N4", "space_group": "Cmcm", "property": "large polarons", "method": {"name": "r²SCAN, by Fröhlich's model and Feynman's solution of it, from the band masses, the Born charges and the vibrations at Γ", "program": "dft", "known_error": "In our tests on six simple semiconductors and halides, the electrons' coupling lay within 20% of the value that follows from measurements in five (listed by Devreese, arXiv:cond-mat/0004497) and was half of it in CuCl (whose measured phonon we took from memory), and holes, edges of d or f bands and compounds of Pb, Bi or Po weren't tested."}, "notes": ["The values leave out spin–orbit coupling."], "caution": "Some of these results are doubtful; see the notes after them.", "values": {"electron_frohlich_coupling": null, "electron_polaron_binding_meV": null, "electron_polaron_mass_m_e": null, "hole_frohlich_coupling": null, "hole_polaron_binding_meV": null, "hole_polaron_mass_m_e": null, "mean_longitudinal_polar_phonon_meV": null}, "structure": {"cell": {"a": 3.131, "b": 10.521, "c": 10.651}, "sites": [["Sr", "4c", 0, 0.1102, 0.25], ["Ta", "8f", 0, 0.3648, 0.074], ["N", "4a", 0, 0, 0], ["N", "4c", 0, 0.4245, 0.25], ["N", "8f", 0, 0.2547, 0.6038]], "relaxed_in": "r²SCAN", "starting_structure": "a calculated one from the Alexandria database"}, "ground_state": {"method": "r²SCAN", "program": "dft", "energy_above_hull_meV_per_atom": 3, "magnetic_order": "none"}, "notes_on_the_results": {"notes": ["A vibration at Γ is imaginary, at 198i cm⁻¹, so the crystal would distort. That vibration's kinetic energy is 76% N and 18% Ta. The model can't be solved with that vibration. ε∞, which doesn't depend on the vibrations, is 10.29.", "The remaining notes are on the crystal's structure and ground state.", "At its size, the gap in r²SCAN is typically 20 to 40% too narrow, by our tests, and can be under half the real one."]}, "run_times": {"this_property": ["r²SCAN DFPT Γ-point phonons, permittivity and Born charges with their ground state (14 atoms, 180 k-points, further k-points of its own for the field's response): 69 s on 16 vCPUs (AMD EPYC).", "r²SCAN single point with band energies, 5 runs (14 atoms, 180 k-points): from 9 s (bands at 7 k-points) to 15 s (bands at 56 k-points) on 4 vCPUs (AMD EPYC), summing to 60 s.", "Together these used 22 vCPU-minutes."]}}